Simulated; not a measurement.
{"material": "amorphous SiO₂/largely crystalline HfO₂ with an oxide layer of 50% Lu and 50% Tl", "family": "dipole layers between amorphous silica and largely crystalline hafnia", "design": {"dopant": "Tl", "codopant": "Lu", "share": 50}, "added_cations_1e14_per_cm2": {"Lu": 3.63, "Tl": 3.63}, "method": "Learned potentials made this structure. NEP89 quenched the two films, and PET-MAD relaxed them, and then, with every mass set to 25 u, melted the middle of the stack at 5000 K, held it at 3200 K for 4.5 ps, cooled it to 1400 K in 9 ps and then to 100 K, and relaxed it. r²SCAN at 500 eV (PAW, Γ point, dipole correction) then relaxed it for up to 12 steps, towards 0.12 eV/Å. Atoms tagged 0 stayed where the potentials put them, and those tagged 2 moved as one body. The undoped stacks' and crystalline oxides' values were calculated beforehand in the DFT code, with the same PAW files. A threshold shift is the vacuum step of a blank, which is the same stack with a layer of HfO₂, less this stack's.", "check_against_measurements": "This method missed its check: for six elements, differences between mean shifts were 0.32 V off, where 0.25 was allowed and predicting no change gives 0.44. That supports a large change's direction, and not its size. The other quantities are unchecked. No measured shift was compared for Lu. No measured shift was compared for Tl.", "limits": "There is no silicon channel, gate metal or fixed charge, and the layer was put at the interface by hand. The potentials have no explicit long-range electrostatics. PET-MAD's energies favour large dipoles more than r²SCAN's do, so it probably exaggerates differences between layers. The slab's free faces can set its gap. The melt's height is fixed by an assumed volume for each oxide, which the added thickness mostly repeats.", "note": "This is one small glass. Its step scatters from glass to glass by 0.6 to 1.2 V, depending on the layer, so only the mean of many is a prediction. A state's shares are as the DFT code divides it among the atoms, and another division would give other shares.", "zero_of_the_shifts": "The blank only adds HfO₂ to HfO₂, which should shift nothing, yet its vacuum step lies 0.26 ± 0.05 V from that of the stack with no layer, for an unknown cause. So the zero of these shifts is unsure by about that much, and those from the blank were mostly more negative than the measured ones.", "threshold_shift_of_all_cells_V": {"mean": -0.734, "standard_error": 0.084, "cells": 125, "mean_from_the_stack_with_no_layer": -0.454}, "r2SCAN": {"vacuum_step_hafnia_less_silica_eV": -0.704, "slab_gap_eV": 3.787, "highest_filled_state_shares": {"O": 0.64, "Si": 0.02, "Hf": 0.01, "Tl": 0.31, "Lu": 0.02}, "lowest_empty_state_shares": {"O": 0.43, "Si": 0.01, "Hf": 0.45, "Tl": 0.1, "Lu": 0.01}, "threshold_shift_V": -1.191, "largest_force_left_eV_per_angstrom": 0.082, "dopants": {"Lu": {"effective_coordination_number": 5.31, "oxygen_bond_angstrom": 2.207, "share_of_its_oxygens_on_Si": 0.65, "share_of_its_oxygens_on_Hf": 0.47}, "Tl": {"effective_coordination_number": 5.35, "oxygen_bond_angstrom": 2.83, "share_of_its_oxygens_on_Si": 0.84, "share_of_its_oxygens_on_Hf": 0.24}}, "Si_O_Si_bridges": 41, "oxygens_on_one_Si": 14, "O_O_bonds": 0}, "structure_from_the_learned_potentials": {"cell_angstrom": [10.5, 10.5, 29.0], "elements": "O O O O Si Si O Si Si Si Si O O Si O O O O Si O O O Si O O O Si Si O Si Si Si Si O O O O Si O O O Si O Si O O O O Si O O O O O O Si Si O Si O O O O O Si O O O O Si O O Hf O O O O O O O O O O O O O O Hf O Hf O Hf O O Hf O O O O O Hf Hf O Hf O O O O O Hf O Hf Hf Hf O Hf O Hf O Hf O O O O O O Hf Hf Hf O Hf O O O Hf Hf Hf O O O O Hf Hf O Tl Lu O O Tl O Tl O Lu O O Lu Tl O Lu O", "tags": "1110011010111111010010010010010001010111011110111000001101001110101001011121111211222112221122121211212122222221122212121212111222121121211211121111111111111111", "positions_angstrom": [[8.717, 10.358, 11.647], [0.746, 6.217, 13.422], [1.985, 1.007, 14.882], [1.158, 9.436, 7.259], [10.282, 9.322, 8.066], [7.0, 3.166, 13.912], [3.404, 0.616, 12.479], [3.871, 9.848, 6.574], [1.906, 0.909, 11.794], [7.702, 5.45, 6.525], [3.574, 0.331, 9.421], [4.564, 6.776, 11.129], [0.894, 6.5, 10.523], [7.746, 4.639, 11.432], [4.172, 6.456, 13.891], [2.621, 3.651, 13.906], [6.388, 6.367, 6.326], [0.972, 10.089, 11.881], [8.786, 3.986, 8.918], [4.925, 8.612, 6.404], [10.266, 4.503, 9.209], [4.45, 1.598, 8.895], [5.206, 7.167, 7.086], [7.783, 9.708, 14.069], [5.641, 7.363, 8.652], [8.546, 9.056, 5.486], [3.934, 7.318, 12.549], [4.771, 2.083, 7.382], [7.656, 3.997, 5.79], [1.168, 5.013, 9.887], [1.164, 9.407, 5.648], [3.706, 4.853, 7.982], [9.131, 0.048, 5.888], [4.859, 4.957, 9.158], [3.899, 6.18, 7.046], [7.952, 3.537, 10.216], [9.299, 10.493, 7.518], [7.616, 0.226, 12.86], [4.453, 9.918, 10.442], [6.737, 4.093, 12.586], [9.624, 7.906, 7.605], [10.099, 9.531, 11.305], [2.395, 7.745, 12.239], [4.634, 10.153, 12.048], [6.138, 0.249, 12.134], [0.422, 7.996, 5.239], [2.279, 0.927, 10.158], [6.934, 5.894, 10.676], [5.52, 6.24, 9.932], [3.931, 3.467, 7.15], [6.352, 2.299, 7.25], [4.395, 0.877, 6.338], [0.125, 0.099, 5.182], [2.744, 9.601, 5.389], [4.672, 8.765, 12.86], [2.006, 10.35, 16.072], [9.46, 7.758, 5.969], [9.164, 4.913, 12.095], [7.792, 2.586, 6.596], [8.871, 6.288, 5.749], [7.724, 1.772, 13.375], [3.423, 9.568, 16.023], [5.588, 3.101, 14.681], [8.246, 1.367, 5.606], [1.989, 2.628, 14.98], [8.867, 2.793, 7.807], [1.692, 4.143, 11.08], [2.251, 5.004, 8.68], [7.91, 5.144, 8.13], [0.912, 7.077, 12.056], [3.472, 9.816, 8.161], [10.22, 9.443, 9.668], [1.987, 2.617, 18.223], [8.102, 3.724, 14.956], [1.458, 9.447, 23.815], [8.207, 7.803, 18.126], [5.839, 0.741, 18.143], [6.145, 4.152, 18.271], [3.198, 6.034, 20.199], [6.7, 5.949, 23.818], [3.23, 9.57, 20.149], [8.418, 0.656, 18.247], [1.772, 7.697, 21.998], [9.516, 9.452, 23.766], [9.512, 5.956, 23.773], [5.746, 9.481, 20.069], [8.61, 3.725, 17.91], [5.553, 0.699, 23.387], [4.303, 4.206, 21.805], [8.145, 5.953, 22.296], [0.305, 9.376, 19.524], [4.38, 7.874, 19.705], [4.302, 0.7, 21.8], [7.028, 4.201, 22.002], [6.793, 6.202, 18.027], [7.027, 0.701, 22.002], [0.428, 7.185, 17.787], [4.258, 5.959, 23.763], [0.429, 3.172, 15.076], [5.647, 5.981, 16.385], [5.556, 4.201, 23.39], [4.506, 0.657, 19.787], [7.026, 7.701, 22.005], [4.688, 4.339, 19.731], [1.776, 0.699, 21.998], [9.555, 0.701, 21.812], [9.514, 2.451, 23.767], [6.701, 9.451, 23.818], [1.773, 4.203, 21.993], [2.89, 9.449, 22.282], [4.259, 9.452, 23.755], [9.847, 0.523, 19.739], [9.565, 4.161, 16.184], [0.31, 0.699, 23.393], [9.554, 4.203, 21.813], [5.552, 7.7, 23.391], [0.647, 4.236, 17.831], [0.311, 4.2, 23.394], [8.368, 9.444, 20.199], [0.308, 7.698, 23.396], [0.498, 5.855, 19.912], [1.457, 5.946, 23.816], [2.854, 2.982, 16.319], [1.457, 2.453, 23.809], [3.243, 4.291, 18.394], [3.086, 2.187, 19.918], [7.099, 2.4, 18.663], [2.893, 5.951, 22.285], [8.143, 9.451, 22.294], [4.26, 2.452, 23.754], [9.771, 4.207, 19.616], [6.701, 2.45, 23.814], [8.424, 5.797, 19.844], [5.663, 6.179, 19.669], [8.145, 2.45, 22.293], [9.83, 7.589, 19.452], [2.892, 2.452, 22.28], [1.789, 0.744, 17.452], [8.378, 2.526, 20.201], [9.555, 7.698, 21.812], [3.176, 7.585, 18.171], [1.96, 5.975, 18.406], [7.111, 9.514, 18.62], [4.302, 7.699, 21.802], [7.001, 10.042, 9.337], [4.173, 7.591, 16.291], [1.008, 2.013, 12.445], [0.825, 9.29, 15.711], [5.338, 0.602, 15.38], [10.083, 8.075, 12.017], [9.396, 0.498, 15.537], [0.365, 2.291, 19.486], [0.724, 7.167, 15.59], [9.464, 6.022, 15.8], [5.703, 8.109, 17.904], [0.578, 4.034, 12.792], [7.834, 7.026, 13.814], [5.638, 2.452, 20.074], [4.122, 4.626, 15.146], [2.511, 6.129, 16.198]]}, "structure_after_r2SCAN": {"cell_angstrom": [10.5, 10.5, 29.0], "elements": "O O O O Si Si O Si Si Si Si O O Si O O O O Si O O O Si O O O Si Si O Si Si Si Si O O O O Si O O O Si O Si O O O O Si O O O O O O Si Si O Si O O O O O Si O O O O Si O O Hf O O O O O O O O O O O O O O Hf O Hf O Hf O O Hf O O O O O Hf Hf O Hf O O O O O Hf O Hf Hf Hf O Hf O Hf O Hf O O O O O O Hf Hf Hf O Hf O O O Hf Hf Hf O O O O Hf Hf O Tl Lu O O Tl O Tl O Lu O O Lu Tl O Lu O", "tags": "1110011010111111010010010010010001010111011110111000001101001110101001011121111211222112221122121211212122222221122212121212111222121121211211121111111111111111", "positions_angstrom": [[8.747, 10.33, 11.618], [0.754, 6.144, 13.351], [1.975, 0.882, 14.757], [1.158, 9.436, 7.259], [10.282, 9.322, 8.066], [6.998, 3.083, 13.854], [3.428, 0.586, 12.443], [3.871, 9.848, 6.574], [1.92, 0.856, 11.772], [7.702, 5.45, 6.525], [3.586, 0.318, 9.416], [4.537, 6.735, 11.09], [0.898, 6.503, 10.476], [7.715, 4.61, 11.403], [4.179, 6.404, 13.844], [2.634, 3.541, 13.787], [6.388, 6.367, 6.326], [1.006, 10.022, 11.882], [8.786, 3.986, 8.918], [4.925, 8.612, 6.404], [10.264, 4.491, 9.206], [4.45, 1.598, 8.895], [5.206, 7.167, 7.086], [7.841, 9.65, 14.036], [5.641, 7.363, 8.652], [8.546, 9.056, 5.486], [3.935, 7.28, 12.514], [4.771, 2.083, 7.382], [7.656, 3.997, 5.79], [1.164, 5.008, 9.871], [1.164, 9.407, 5.648], [3.706, 4.853, 7.982], [9.131, 0.048, 5.888], [4.872, 4.939, 9.138], [3.899, 6.18, 7.046], [7.935, 3.505, 10.195], [9.299, 10.493, 7.518], [7.649, 0.165, 12.836], [4.487, 9.91, 10.414], [6.722, 4.033, 12.548], [9.624, 7.906, 7.605], [10.126, 9.493, 11.296], [2.395, 7.709, 12.224], [4.654, 10.115, 12.019], [6.171, 0.18, 12.11], [0.422, 7.996, 5.239], [2.276, 0.885, 10.141], [6.921, 5.867, 10.659], [5.519, 6.232, 9.905], [3.931, 3.467, 7.15], [6.352, 2.299, 7.25], [4.395, 0.877, 6.338], [0.125, 0.099, 5.182], [2.744, 9.601, 5.389], [4.685, 8.716, 12.808], [2.05, 10.225, 15.942], [9.46, 7.758, 5.969], [9.135, 4.896, 12.056], [7.792, 2.586, 6.596], [8.871, 6.288, 5.749], [7.75, 1.72, 13.299], [3.452, 9.429, 15.84], [5.584, 2.963, 14.602], [8.246, 1.367, 5.606], [1.994, 2.504, 14.842], [8.867, 2.793, 7.807], [1.686, 4.146, 11.068], [2.251, 5.004, 8.68], [7.91, 5.144, 8.13], [0.918, 7.044, 12.016], [3.472, 9.816, 8.161], [10.244, 9.433, 9.664], [1.982, 2.478, 18.091], [8.1, 3.644, 14.888], [1.441, 9.295, 23.66], [8.194, 7.644, 18.003], [5.807, 0.594, 17.992], [6.115, 3.998, 18.14], [3.178, 5.884, 20.047], [6.684, 5.796, 23.663], [3.211, 9.414, 20.0], [8.394, 0.508, 18.08], [1.756, 7.544, 21.844], [9.499, 9.299, 23.611], [9.496, 5.804, 23.618], [5.724, 9.343, 19.914], [8.579, 3.63, 17.785], [5.536, 0.547, 23.232], [4.286, 4.054, 21.65], [8.128, 5.8, 22.141], [0.277, 9.239, 19.381], [4.371, 7.722, 19.556], [4.286, 0.547, 21.645], [7.012, 4.049, 21.848], [6.789, 6.036, 17.91], [7.011, 0.548, 21.847], [0.421, 7.049, 17.665], [4.242, 5.807, 23.608], [0.438, 3.066, 14.97], [5.659, 5.823, 16.25], [5.54, 4.048, 23.235], [4.466, 0.499, 19.63], [7.01, 7.548, 21.85], [4.664, 4.174, 19.588], [1.759, 0.547, 21.843], [9.538, 0.548, 21.657], [9.498, 2.298, 23.612], [6.685, 9.298, 23.663], [1.757, 4.051, 21.838], [2.874, 9.296, 22.127], [4.243, 9.299, 23.6], [9.814, 0.381, 19.585], [9.588, 4.057, 16.097], [0.294, 0.546, 23.238], [9.537, 4.051, 21.658], [5.536, 7.548, 23.236], [0.638, 4.1, 17.697], [0.294, 4.047, 23.239], [8.342, 9.307, 20.047], [0.291, 7.545, 23.242], [0.476, 5.709, 19.785], [1.44, 5.793, 23.662], [2.855, 2.845, 16.184], [1.441, 2.3, 23.654], [3.236, 4.149, 18.238], [3.082, 2.083, 19.791], [7.073, 2.255, 18.522], [2.877, 5.798, 22.13], [8.126, 9.298, 22.139], [4.243, 2.299, 23.599], [9.757, 4.064, 19.487], [6.685, 2.298, 23.659], [8.398, 5.644, 19.718], [5.64, 6.022, 19.53], [8.128, 2.298, 22.138], [9.814, 7.45, 19.323], [2.875, 2.3, 22.125], [1.906, 0.595, 17.341], [8.366, 2.366, 20.045], [9.539, 7.545, 21.657], [3.164, 7.443, 18.024], [1.954, 5.832, 18.281], [7.091, 9.362, 18.475], [4.286, 7.546, 21.647], [7.07, 10.411, 9.375], [4.187, 7.451, 16.151], [0.983, 1.95, 12.383], [0.836, 9.193, 15.624], [5.37, 0.485, 15.318], [10.086, 8.033, 11.996], [9.471, 0.432, 15.475], [0.346, 2.137, 19.314], [0.745, 7.068, 15.498], [9.487, 5.905, 15.668], [5.697, 7.951, 17.764], [0.543, 3.973, 12.754], [7.838, 6.876, 13.815], [5.631, 2.285, 19.928], [4.105, 4.497, 15.079], [2.51, 5.972, 16.074]]}, "run_times": ["melt and quench of 2 cells with the learned potential PET-MAD, 64 runs (160 atoms): 1,968 to 5,215 s each on 4 vCPUs (AMD EPYC, Intel Xeon).", "r²SCAN relaxation, 125 runs (160 atoms): 128 to 1,288 s each on 16 vCPUs (AMD EPYC, Intel Xeon).", "HSE06 single point, 4 runs (160 atoms): 514 to 918 s each on 16 vCPUs (AMD EPYC, Intel Xeon)."]}